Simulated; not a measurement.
{"formula": "Pd2In2O7", "space_group": "Fd-3m", "property": "band gap under pressure", "method": {"name": "r²SCAN, from cells of slightly less and more volume with the shape and atoms relaxed, at 0 K", "program": "dft", "known_error": "In our tests of r²SCAN on nine mostly stiff crystals without moments, the gap's dE/d ln V was on average 1.0 eV from the measured one and its dE/dP 7 meV per GPa, though a soft crystal's error per GPa can be many times that."}, "notes": ["The remaining notes are on the crystal's structure and ground state.", "The gap of an oxide of Zn, Cd, In or tetravalent Sn in r²SCAN is often half the real one."], "structure": {"origin_choice": 2, "cell": {"a": 9.943}, "sites": [["Pd", "16c", 0, 0, 0], ["In", "16d", 0.5, 0.5, 0.5], ["O", "8b", 0.375, 0.375, 0.375], ["O", "48f", 0.3413, 0.125, 0.125]], "relaxed_in": "r²SCAN", "starting_structure": "a calculated one from the Alexandria database"}, "values": {"gap_slope_with_pressure_meV_per_GPa": 17.9, "gap_slope_with_log_volume_eV": -3.81, "least_direct_gap_slope_with_log_volume_eV": -3.81, "hydrostatic_bulk_modulus_GPa": 213}, "ground_state": {"method": "r²SCAN", "program": "dft", "energy_above_hull_meV_per_atom": 0, "band_gap_eV": 2.12, "magnetic_order": "none"}, "notes_on_the_results": {"notes": ["With 2% less and more volume (steps of 0.02 in ln V), and the shape and atoms relaxed, the pressure changes by +4.47 and −4.06 GPa, which is a bulk modulus of 213 GPa.", "The r²SCAN gap changes by +77 meV when squeezed and by −75 meV when stretched, so dE/d ln V is −3.81 eV and dE/dP is 17.9 meV per GPa.", "The gap stays direct, so the least direct gap has nearly the same slope."]}, "run_times": {"this_property": ["r²SCAN relaxation in a fixed cell, 3 runs (22 atoms, 6×6×6 k-mesh): from 7 s (1 step) to 14 s (3 steps) on 16 vCPUs (AMD EPYC), summing to 29 s.", "r²SCAN single point with band energies, 3 runs (22 atoms, 4×4×4 k-mesh): from 8 s (bands at 8 k-points) to 12 s (bands at 22 k-points) on 4 vCPUs (AMD EPYC), summing to 28 s.", "Together these used 9.6 vCPU-minutes."]}}